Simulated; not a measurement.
{"formula": "Fe3CrSn2(PO4)6", "space_group": "R3", "property": "magnetic ground state among collinear orders", "method": {"name": "r²SCAN+U (U = 2.5 eV on Fe and 1 eV on Cr)", "program": "dft", "known_error": "On oxides and halides with a U in our tests, it told rightly whether a magnet has a net moment or is an antiferromagnet in 158 of 184, missed measured ordered moments by 0.3 μB on average, and gave an order to 10 of 11 that really have none. Its competing phases and elements may have used any of our builds. Put on one zero, their energies agreed within 0.13 meV per atom in nine of ten, but about one magnetic run in fifty ended in another state."}, "notes": ["The moments are spins alone, and a site's is that within a sphere whose radius is about 0.4 of its atom's shortest bond.", "A label such as Fe1 counts that element's sites, in the structure's order.", "The values with spin–orbit coupling rest on a further run, with no atom moved and the spins started along c. All the others leave it out.", "In our tests on oxides, the gap in r²SCAN with a U missed measured ones by 0.5 eV on average, and was about as often too wide as too narrow."], "caution": "Some of these results are doubtful; see the notes after them.", "values": {"magnetic_order": "ferrimagnetic", "kind_of_order_is_decided_in_this_method": true, "net_moment_μB_per_formula_unit": 2.0, "magnetisation_T": 0.051, "site_moments_μB": {"Fe1": -3.99, "Fe2": 3.98, "Fe3": 3.96, "Cr": -2.35, "O1": 0.1, "O2": -0.08, "O4": 0.04, "O5": 0.1, "O7": -0.04, "O8": 0.04}, "with_spin_orbit": {"sizes_of_spin_moments_μB": {"Fe": 3.98, "Cr": 2.35}, "net_spin_moment_μB_per_formula_unit": 2.0}, "without_it_on_the_same_k_points": {"sizes_of_spin_moments_μB": {"Fe": 3.98, "Cr": 2.35}, "net_spin_moment_μB_per_formula_unit": 2.0}, "list_of_orders": [{"order": "the ground state's order (spins opposed in all of the Fe1–Fe2 pairs at 4.33 Å, all of the Cr–Fe3 pairs at 4.38 Å, none of the Fe2–Fe3 pairs at 5.01 Å and none of the Cr–Fe1 pairs at 5.06 Å)", "energy_meV_per_magnetic_atom": -15.4}, {"order": "spins opposed in all of the Fe1–Fe2 pairs at 4.33 Å, all of the Cr–Fe3 pairs at 4.38 Å, 1/3 of the Fe2–Fe3 pairs at 5.01 Å and 1/3 of the Cr–Fe1 pairs at 5.06 Å", "energy_meV_per_magnetic_atom": -12.8}, {"order": "spins opposed in none of the Fe1–Fe2 pairs at 4.33 Å, all of the Cr–Fe3 pairs at 4.38 Å, all of the Fe2–Fe3 pairs at 5.01 Å and none of the Cr–Fe1 pairs at 5.06 Å", "energy_meV_per_magnetic_atom": -12.8}, {"order": "Cr opposed to Fe (spins opposed in none of the Fe1–Fe2 pairs at 4.33 Å, all of the Cr–Fe3 pairs at 4.38 Å, none of the Fe2–Fe3 pairs at 5.01 Å and all of the Cr–Fe1 pairs at 5.06 Å)", "energy_meV_per_magnetic_atom": -7.2}, {"order": "parallel spins", "energy_meV_per_magnetic_atom": 0}]}, "structure": {"cell": {"a": 8.603, "c": 21.313}, "sites": [["Fe", "3a", 0, 0, 0], ["Fe", "3a", 0, 0, 0.2033], ["Fe", "3a", 0, 0, 0.5064], ["Cr", "3a", 0, 0, 0.712], ["Sn", "3a", 0, 0, 0.3549], ["Sn", "3a", 0, 0, 0.8558], ["P", "9b", 0.0382, 0.6613, 0.7669], ["P", "9b", 0.0469, 0.3737, 0.2761], ["O", "9b", -0.0103, 0.1922, 0.5482], ["O", "9b", 0.0025, 0.8067, 0.0422], ["O", "9b", 0.0002, 0.8166, 0.7699], ["O", "9b", 0.0382, 0.1847, 0.2819], ["O", "9b", 0.1325, 0.6615, 0.8278], ["O", "9b", 0.1422, 0.4742, 0.3341], ["O", "9b", 0.1485, 0.4799, 0.6056], ["O", "9b", 0.1857, 0.7025, 0.095]], "relaxed_in": "r²SCAN+U (U = 2.5 eV on Fe and 1 eV on Cr)", "starting_structure": "a calculated one from the Materials Project"}, "ground_state": {"method": "r²SCAN+U", "program": "dft", "energy_above_hull_meV_per_atom": 88}, "notes_on_the_results": {"notes": ["By their coarse meshes of k-points, the list's energies can be several meV off.", "Spins are opposed in all of the Fe1–Fe2 pairs at 4.33 Å and in all of the Cr–Fe3 pairs at 4.38 Å.", "This is the lowest state found from 34 collinear starts. The list's distances and energies, per Fe or Cr atom, are from rougher runs with fewer k-points, on the structure relaxed from parallel spins. With the full k-points, and relaxed only where that promised a gain, this state lies 15.4 meV per Fe or Cr atom below parallel spins. Relaxing this order promised next to no gain, so its structure is the one to which the parallel start relaxed. The list leaves out further states, from −12.2 up."]}}